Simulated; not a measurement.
{"formula": "CaMnIrGe2", "space_group": "I-4m2", "property": "band gap", "method": {"name": "HSE06, without phonons or spin–orbit coupling", "program": "dft", "known_error": "In our tests HSE06 closed several narrow gaps, of up to 0.3 eV, and an optical one of 0.75 eV. A zero can also be false where the real crystal has a lower symmetry."}, "notes": ["The remaining notes are on the crystal's structure and ground state.", "A non-collinear magnetic order, of which none was calculated, may be lower.", "r²SCAN can give a metal moments that are too large, or that the real one lacks, and can choose the wrong order."], "caution": "The crystal's structure or ground state is in some doubt; see the notes after the results.", "structure": {"cell": {"a": 4.05, "c": 10.919}, "sites": [["Ca", "2a", 0, 0, 0], ["Mn", "2c", 0, 0.5, 0.25], ["Ir", "2d", 0, 0.5, 0.75], ["Ge", "4e", 0, 0, 0.3821]], "relaxed_in": "r²SCAN", "starting_structure": "a calculated one from the Alexandria database"}, "values": {"band_gap_eV": 0.0}, "ground_state": {"method": "r²SCAN", "program": "dft", "energy_above_hull_meV_per_atom": 3, "band_gap_eV": 0.0, "band_gap_with_spin_orbit_eV": 0.0, "magnetic_order": "antiferromagnetic"}, "notes_on_the_results": {"notes": ["The remaining notes are on the crystal's structure and ground state.", "In its magnetic order, a distortion shifts atoms by up to 0.02 Å, which is averaged out in the structure that is given."]}, "run_times": {"this_property": ["HSE06 single point with band energies (10 atoms, 100 k-points, bands at 10 k-points, spin-polarised): 54 s on 16 vCPUs (AMD EPYC).", "HSE06 single point (10 atoms, 100 k-points, spin-polarised): 33 s on 16 vCPUs (AMD EPYC).", "Together these used 23 vCPU-minutes."]}}